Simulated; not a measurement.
{"formula": "NiSb2", "space_group": "Pnnm", "property": "optical response and colour of a metal", "method": {"name": "r²SCAN", "program": "dft", "known_error": "In our tests on 21 metals, its reflectance near 633 nm missed the measured one by 4 percentage points in the median, but by 19 to 28 in copper, TiN and AuAl₂, and in an earlier test by 38 in VN."}, "notes": ["The spectrum is that of independent particles, without local fields or spin–orbit coupling. The free electrons' damping isn't calculated, but taken as 0.1 eV. The transitions between bands are smeared by 0.1 eV, and their lifetimes, which would smooth peaks and dips, are left out.", "A reflectance is a flat surface's at normal incidence, and the colour is that of its mirror reflection in daylight. They and ε are means over polarisations. The film is free-standing and has that mean ε, and the sunlight is AM1.5G. The sphere is far smaller than the wavelength, and a value for a range is a mean over photon energy.", "The lowest plasmon is taken as the first energy at which ε₁ rises through zero with an ε₂ under 2, or under 5 if that zero is sharp. The strongest peak of energy loss can lie far higher. Over 8 eV ε₁ often grazes zero, so the plasmon can be many eV wide, and another zero could have counted. Its energy hasn't been tested against measurement."], "values": {"unscreened_plasma_energy_of_free_electrons_eV": 4.9, "least_unscreened_plasma_energy_over_polarisations_eV": 4.42, "polarisation_of_plasmon_and_onset": "along c", "lowest_plasmon_eV": 17.15, "interband_onset_eV": null, "reflectance_percent": {"450 nm": 63, "550 nm": 64, "633 nm": 62, "650 nm": 62}, "permittivity_at_633_nm": {"ε1": 3.6, "ε2": 38}, "interband_ε2": {"0.5 eV": 23, "0.75 eV": 24, "1 eV": 22, "1.25 eV": 24, "1.5 eV": 28, "2 eV": 37, "3 eV": 19, "5 eV": 6.5}, "colour_CIELAB": {"L*": 84, "a*": 0, "b*": 0, "C*": 0}, "sunlight_absorbed_by_an_opaque_piece_percent": 39, "daylight_through_a_10_nm_film_percent": 12, "width_of_hyperbolic_range_eV": 0.0, "absorption_of_a_small_sphere_in_water_um2_per_um3": {"400 to 700 nm": 9.7, "700 to 1350 nm": 3.8}, "mean_interband_ε2_from_800_to_2500_nm": 24}, "structure": {"cell": {"a": 5.162, "b": 6.317, "c": 3.887}, "sites": [["Ni", "2a", 0, 0, 0], ["Sb", "4g", 0.2208, 0.3594, 0]], "relaxed_in": "r²SCAN", "starting_structure": "a measured one from the Crystallography Open Database"}, "ground_state": {"method": "r²SCAN", "program": "dft", "energy_above_hull_meV_per_atom": 0, "magnetic_order": "none"}, "notes_on_the_results": {"notes": ["The free electrons' plasma energy is 4.90 eV (4.9 along a, 4.4 along b and 5.3 along c). The plasmon is given for light polarised along c, where the crystal conducts best. That polarisation's ε₁ first rises through zero at 1.01 eV, but with an ε₂ of 18 that is too damped to count as a plasmon. The lowest zero that is sharp, or has little loss, is the plasmon at 17.15 eV.", "Up to 8 eV, the mean ε₂ of the transitions between bands has a local peak of 40 at 1.8 eV. For light polarised along c, the ε₂ of the transitions between bands is already over 1 at 0.3 eV, the lowest energy that is looked at, so no onset is given. A clear window, in which it stays under 1 just above the plasmon, is looked for only where the plasmon lies under 5 eV.", "At 633 nm, depending on the polarisation, it reflects 64% along a, 60% along b and 63% along c, a contrast of 4 points.", "The absorption of a small sphere of it in water has no strong, clear peak between 0.5 and 5 eV, but rises to 78 μm² per μm³ by 5 eV. The sphere's plasmon needs ε₁ near −3.5 and a small ε₂.", "From 1.98 eV to 2.17 eV, ε₁ is negative for one polarisation and positive for another, and that is the widest of several such stretches. But to count as hyperbolic it has to be larger in size than ε₂ in both, and no such range is 0.05 eV wide. Within that stretch it comes nearest at 2.08 eV, where ε is 0.23 + 42i along a, 4.6 + 37i along b and −4.2 + 34i along c."]}, "run_times": {"this_property": ["r²SCAN single point with independent-particle optics (6 atoms, 480 k-points, 47 empty bands): 18 min on 4 vCPUs (AMD EPYC)."]}}